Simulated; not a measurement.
{"formula": "SiP2O7", "space_group": "Pa-3", "property": "the electronic and static permittivities, Born charges and optical vibrations at Γ", "method": {"name": "the dielectric response, starting from the crystal as relaxed in BLYP", "program": "our DFT code", "run_in": "BLYP", "as_run": ["Our DFT code calculated the response to a field and the vibrations at Γ by perturbation theory in BLYP, for the relaxed crystal."], "by_quantity": ["birefringence: BLYP, of the electrons alone, at long wavelengths; in size", "refractive index: BLYP, of the electrons alone, at long wavelengths"], "in_general": "Perturbation theory gives the electronic permittivity and, except in most magnets, the Born charges. Where it can't take the ground state's functional, another stands in. Harmonic vibrations give the ions' part. Against measurements, r²SCAN's electronic permittivity was typically 5% off (HSE06's 2%), at worst 31% high or 66% low, and the top frequency 3%. Across 120 crystals, r²SCAN's static permittivity was typically 4% off below 20, and 21% above. Our DFT code gives the electrons' response and force constants. A repeat uses VASP. Our own scripts take slopes where runs give only forces or Berry phases, impose symmetry and sum rules, find the modes, and apply Gonze and Lee's formulas.", "caveats": ["This is the small average cell, with straight P–O–P links. The real cubic crystal has a cell 27 times as large, in which most are bent."]}, "notes": ["Our DFT code calculated the response to a field and the vibrations at Γ by perturbation theory in BLYP, for the relaxed crystal."], "structure": {"cell": {"a": 7.776}, "sites": [["Si", "4a", 0, 0, 0], ["P", "8c", 0.381, 0.381, 0.381], ["O", "4b", 0.5, 0.5, 0.5], ["O", "24d", 0.061, 0.6956, 0.3992]], "relaxed_in": "BLYP", "starting_structure": "a calculated one from the Materials Project"}, "values": {"electronic_permittivity": 2.67, "static_permittivity": 7.4, "refractive_index": 1.633, "birefringence": 0, "lowest_optical_vibration_at_Γ_in_cm⁻¹": 92, "highest_vibration_at_Γ_without_the_longitudinal_shift_in_cm⁻¹": 1288, "highest_vibration_at_Γ_with_the_longitudinal_shift_in_cm⁻¹": 1288}, "notes_on_the_results": {"notes": ["Electronic permittivity ε∞, with the ions held: 2.67. Well below the gap and above the vibrations, the mean gives a refractive index of 1.633.", "Born charges in e, as means over directions: Si +4.67, P +3.93, O1 −1.95 (principal values −4.05, −0.90 and −0.90), O2 −1.76 (principal values −3.13, −1.10 and −1.06).", "Static permittivity, with the ions free and the cell held: 7.36. Of the 4.69 that the ions add to the mean, 2.75 comes from the vibration at 408 cm⁻¹ (kinetic energy 53% O and 41% Si), 0.67 from that at 418 cm⁻¹ (69% O, 16% Si and 14% P) and 0.43 from that at 1128 cm⁻¹ (67% O and 32% P). The lowest vibration that adds 0.1 or more is at 130 cm⁻¹ (92% O), and adds 0.13. The polar vibrations' mean frequency, weighted by what each adds and taken over inverse squares, is 387 cm⁻¹. That leaves out those under 130 cm⁻¹, which together add only 0.07.", "Optical vibrations at Γ, without the longitudinal shift, run from 92 to 1288 cm⁻¹, and number 117. The lowest one's kinetic energy is 85% O, and the highest one's 69% O and 31% P. With the field that a long polar wave brings, the polar vibrations reach 1273 cm⁻¹ at most, so the highest frequency is still the 1288 of one that isn't polar."]}, "run_times": {"this_calculation": ["Our DFT code, BLYP DFPT Γ-point phonons, permittivity and Born charges with their ground state (40 atoms, 3×3×3 k-mesh, 3×3×3 k-mesh for the density and further k-points of its own for the field's response): 38 s on 16 vCPUs (AMD EPYC)."]}}